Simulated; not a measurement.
{"formula": "Ca2Ti3O8", "space_group": "C2/m", "property": "point defect", "of": {"defect": "F on O's site", "site": ["O", "8j", 0.1037, 0.2201, 0.8933]}, "method": {"name": "r²SCAN supercell at one k-point, searched from several starting structures in PBEsol, corrected for its size, and set against HSE06's band edges", "program": "VASP 6.6.1, with our DFT code for the band edges and the permittivity, and pydefect 0.10.1 for the correction", "known_error": "Twenty donors' levels were 0.15 eV from measured ones on average, but the seven deeper than 0.1 eV were 0.4 off and the worst 1.4; formation energies were 0.5 eV off for Schottky and Frenkel pairs, nearly all in halides, and a like calculation of neutral oxygen vacancies was 0.8 eV off."}, "notes": ["Charges from +1 to −1 were calculated, in a supercell of 78 atoms whose images lie 10.1 Å apart. There, at one mean-value k-point, away from Γ, VASP relaxed twelve defect structures with PBEsol, and then, with r²SCAN, the best at each charge that the defect held. A relaxation stops, often at its first step in the second functional, once it is predicted to gain under 4 meV more in the first or 8 meV in the second, and that gain is counted. One that runs out of steps may have up to 50 meV left. The size correction (after Kumagai and Oba) uses a static permittivity of 11 to 65 by axis. Of three sites it is on the one that is lowest at a charge of +1, by 0.04 and 0.08 eV in PBEsol. Its other charges were started only there, and on another site its levels may differ.", "Only the nearest neighbours are listed, so longer bonds may be left out. In such a compound of Ti, HSE06's gap may be too wide as well as too narrow, and the levels' depths err with it. The edges' error also passes into the formation energies of charged states, and of those with a shallow or localised carrier.", "The remaining notes are on the crystal's structure and ground state.", "In a wide-gap oxide of Ti, V, Nb, Ta, Mo or W, the gap in r²SCAN is typically 0 to 15% below the measured edge of absorption, by our tests."], "caution": "Some of these results are doubtful; see the notes after them.", "structure": {"cell": {"a": 11.134, "b": 6.07, "c": 5.05, "beta": 110.51}, "sites": [["Ca", "4i", 0.2747, 0, 0.8382], ["Ti", "2a", 0, 0, 0], ["Ti", "4h", 0, 0.2662, 0.5], ["O", "4i", 0.0994, 0, 0.4054], ["O", "4i", 0.3965, 0, 0.548], ["O", "8j", 0.1037, 0.2201, 0.8933]], "relaxed_in": "r²SCAN", "starting_structure": "a calculated one from the Materials Project"}, "values": {"host_band_gap_eV": 4.42, "stable_charges": [1], "further_charges_may_be_stable": true, "transition_levels": [], "formation_energy_with_fermi_level_at_valence_band_top_eV": {"+1": -3.5}, "formation_energy_with_fermi_level_in_mid_gap_eV": -1.29, "growth_for_these_energies": {"favours_the_defect": "most", "chemical_potentials_from_elements_at_0_K_eV": {"F": -4.88, "O": -4.23}, "in_equilibrium_with": ["the phases into which the crystal would decompose, in its place", "solid CaTi₂O₅ (structure by analogy)", "solid CaTiO₃ from the Materials Project", "solid CaF₂ from the Materials Project", "solid Ti₄O₇ from the Materials Project"]}}, "ground_state": {"method": "r²SCAN", "program": "our DFT code", "energy_above_hull_meV_per_atom": 9, "magnetic_order": "none"}, "notes_on_the_results": {"notes": ["Aligned by the mean electrostatic potential, HSE06's valence-band top lies 0.67 eV below r²SCAN's, and its conduction-band bottom 0.53 eV above r²SCAN's, whose gap is 3.22 eV with the supercell's settings. Unless it is said below, a deep level stays put while those edges move, so its depth changes by that edge's shift.", "It isn't known whether the defect can turn negative.", "At a charge of +1, it has 2 Ti at 2.14 to 2.20 Å and 2 Ca at 2.27 to 2.43 Å, where O had 2 Ti at 1.94 to 1.96 Å and 2 Ca at 2.30 to 2.42 Å. At a charge of 0 the defect has the localised electron. 56% of its orbital is on one Ti, with 19% on another Ti nearby. The first Ti's 6 bonds to O, of 1.87 to 2.13 Å, change by between −0.03 and +0.11 Å.", "These energies put the crystal 9 meV per atom above its competing phases of other formulas, which is within the functional's error, so it is taken as level with them, which narrows the chemical potentials' range or fixes them.", "The following capture's numbers are only for information, and aren't settled, since the energy of one of its two charges isn't. At a charge of 0 the defect can capture a hole from the valence-band top, which frees 3.74 eV. The atoms then move, by 1.3 amu^½ Å in mass-weighted distance, and give 0.90 eV to phonons, so the emission peaks at 2.84 eV. Of that relaxation, 0.40 eV is the correction for the cell's size, mostly for the ions' polarisation beyond it. The motion and its forces are only those within the cell. By the forces that set off that motion, the phonons' mean energy is 72 meV, and so the Huang–Rhys factor is 13. That makes the band 0.60 eV wide at half its height in the cold, and 0.64 eV at 300 K. The two states' parabolas cross 2.2 eV up, which is the classical barrier to capture without light. Any error in HSE06's gap passes into these energies.", "At a charge of −1 the extra electrons spread widely from each of the search's usual starting structures that settled in PBEsol, whose conduction band lies too low. So four distorted starting structures were relaxed again at a k-point where that band lies 0.12 eV higher. None gave a settled structure with those electrons localised in the gap. A DX centre isn't ruled out.", "An electron traps itself beside it by 0.67 eV, and in the perfect crystal by 0.53 eV, so the defect hardly binds it, and the energy and levels at a charge of 0 aren't counted.", "These numbers aren't settled, and are only for information. With the Fermi level at the valence-band top, the formation energy came out at 0.25 eV at a charge of 0. A localised carrier's energy is from an orbital of the distorted cell without it, and moves with its band edge from r²SCAN to HSE06. Counted from the valence-band top, the runs put the level (+1/0) at 3.75 eV.", "F₂ and O₂ are taken as no richer than at 1000 K and 1 bar, and all else is at 0 K. With the Fermi level less than 3.50 eV above the valence-band top its energy is below zero, so it would form until it had pushed the Fermi level back."]}, "run_times": {"this_property": ["Our DFT code, r²SCAN single point (13 atoms, 60 k-points): 7 s on 4 vCPUs (Intel Xeon 6975P-C).", "Our DFT code, HSE06 single point with band energies (13 atoms, 32 k-points, bands at 7 k-points): 51 s on 16 vCPUs (AMD EPYC).", "Our DFT code, r²SCAN single point with band energies (13 atoms, 135 k-points, bands at 4 k-points): 11 s on 4 vCPUs (AMD EPYC).", "Our DFT code, r²SCAN DFPT Γ-point phonons, permittivity and Born charges with their ground state (13 atoms, 60 k-points, further k-points of its own for the field's response): 38 s on 4 vCPUs (AMD EPYC 9R45).", "pydefect, finite-size charge corrections, 15 runs: 2 to 5 s each on 4 vCPUs (AMD EPYC), summing to 42 s.", "Its runs, timed or not, include those on the perfect crystal, and any on an element, but not those behind its hull of competing phases."]}}